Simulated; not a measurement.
{"material": "amorphous Si₈₃Ca₁₇ oxide", "nominal_atomic_percent": {"Ca": 6.01, "O": 64.66, "Si": 29.33}, "how_its_cells_were_made": "The learned potential PET-MAD-S 1.6 cooled 6 melts of about 99 atoms (starting temperature 3900 to 4400 K) at 85 to 97 K/ps, with its pressure corrected to DFT's, to 45% of their starting temperature, and then to 300 K in a few ps. VASP, in r²SCAN+rVV10 without spin, then relaxed each glass's atoms and volume at 0 K. Springs kept the hot anions from pairing. So fast a quench leaves more disorder than a real glass has, and the composition may really crystallise or unmix.", "cell": "Number 2 of 6. One cell's values scatter about the glass's.", "atoms_in_the_cell": {"Ca": 6, "O": 64, "Si": 29}, "structure": {"method": "A learned potential's quench, last relaxed in r²SCAN+rVV10 by our DFT code.", "cubic_cell_side_angstrom": 11.105, "positions_angstrom": {"Ca": [[6.74, 8.01, 3.67], [1.75, 5.66, 5.56], [3.92, 3.67, 7.45], [6.41, 4.13, 4.2], [9.32, 5.55, 2.59], [5.02, 4.86, 0.43]], "O": [[4.57, 7.7, 6.42], [10.31, 9.19, 8.02], [7.04, 10.62, 1.55], [10.2, 8.02, 10.55], [0.37, 8.41, 2.37], [5.39, 1.0, 3.03], [2.06, 3.7, 4.05], [3.58, 9.67, 10.23], [6.83, 2.69, 8.4], [0.92, 0.27, 9.34], [0.04, 10.78, 3.21], [2.27, 7.16, 3.67], [3.81, 10.76, 1.48], [6.84, 5.17, 9.61], [4.77, 6.53, 10.06], [7.39, 2.94, 10.89], [7.02, 0.63, 6.73], [1.48, 1.1, 4.71], [2.78, 4.56, 1.55], [0.26, 2.46, 2.66], [10.91, 3.05, 5.19], [0.63, 6.01, 1.68], [8.51, 2.67, 6.33], [0.92, 7.4, 8.73], [8.62, 7.51, 1.77], [1.13, 10.44, 0.76], [9.49, 6.66, 8.46], [8.71, 4.32, 4.31], [9.43, 3.51, 1.31], [2.48, 5.49, 7.73], [10.98, 6.32, 4.11], [2.35, 1.62, 10.96], [5.45, 5.51, 7.51], [4.79, 1.88, 0.56], [4.69, 8.45, 3.6], [4.02, 3.52, 9.81], [4.1, 0.95, 9.16], [2.42, 9.8, 3.87], [7.15, 4.56, 1.87], [7.42, 10.93, 4.12], [4.85, 9.88, 7.87], [6.32, 6.27, 5.01], [0.26, 4.89, 8.91], [0.63, 3.82, 0.34], [1.88, 2.28, 7.63], [10.84, 1.43, 0.28], [4.71, 3.97, 2.88], [9.7, 9.87, 1.19], [5.43, 8.79, 0.78], [3.01, 2.0, 2.5], [3.91, 5.19, 5.47], [6.03, 10.67, 10.14], [10.76, 0.62, 7.19], [6.42, 7.74, 8.29], [0.55, 9.86, 5.7], [7.68, 1.93, 2.34], [9.06, 10.19, 5.93], [9.94, 4.85, 6.67], [2.97, 8.37, 1.58], [7.83, 8.93, 10.78], [6.65, 9.24, 6.01], [2.07, 5.82, 10.49], [9.03, 3.99, 9.03], [5.81, 2.9, 6.02]], "Si": [[0.77, 7.0, 3.0], [1.52, 5.09, 0.69], [6.91, 0.57, 2.76], [7.01, 2.27, 6.83], [0.04, 9.89, 1.86], [5.63, 8.64, 7.18], [10.48, 7.85, 8.96], [7.5, 3.7, 9.46], [10.85, 2.77, 1.17], [0.89, 2.52, 4.14], [4.23, 1.13, 1.9], [6.6, 9.77, 0.24], [5.05, 6.17, 6.01], [3.21, 3.6, 2.83], [3.18, 8.48, 3.23], [4.64, 10.54, 9.32], [1.55, 5.89, 8.94], [7.51, 10.6, 5.73], [9.09, 8.47, 0.58], [3.81, 2.06, 10.34], [1.08, 0.64, 10.92], [10.43, 10.17, 6.74], [9.92, 5.1, 8.27], [0.9, 1.17, 8.02], [3.89, 9.34, 0.7], [7.81, 3.22, 1.33], [9.47, 3.74, 5.57], [1.15, 10.64, 4.39], [5.81, 6.3, 8.91]]}}, "density": {"method": "The volume that VASP's r²SCAN+rVV10 gave after the learned potential's quench.", "known_error": "It was 4% from the measured density (root mean square) in 45 oxide glasses and dense films.", "g_per_cm3": 2.52}, "thermal_conductivity": {"method": "Calculated by the harmonic theory of Allen and Feldman, in r²SCAN+rVV10 without spin, by our plane-wave PAW DFT code. That relaxed the cell's atoms again at its volume, to 0.003 eV/Å, and found its force constants by perturbation theory, at 500 eV and Γ. They were interpolated to 4×4×4 wavevectors, with the long-ranged forces of the Born charges. A mode's diffusivity sums its couplings to the others by the heat flux, and we gave that sum's delta function a Gaussian's standard deviation of 1.4 meV, which is four spacings of the lower half of the modes. The modes have Bose–Einstein statistics, and the structure is frozen at every temperature. Anharmonicity, the long free paths of sound waves, any electrons' heat and a film's interfaces are left out.", "known_error": "It usually reads low, and it failed its check on films. For about 55 bulk oxide glasses at room temperature, it gave a median 0.8 of the measured value, and 0.65 to 1.1 for eight in ten. About a quarter of those were measured as diffusivities, which we multiplied by our own heat capacities. For 19 oxide and nitride films the median was 0.8 too, but that range was 0.5 to 1.6, and it predicted the changes between one laboratory's films no better than assuming none. In–Zn and In–Ga–Zn oxides read 0.45 to 0.75, and no oxide of Hf or Zr could be checked. Other temperatures are nearly unchecked, and the cold values can be much lower still, as Si₃N₄'s was at 100 K.", "at_300_k_w_per_m_k": 0.867, "along_x_y_and_z_at_300_k_w_per_m_k": [0.78, 0.863, 0.956], "by_temperature_w_per_m_k": {"100 K": 0.445, "150 K": 0.612, "200 K": 0.726, "250 K": 0.806, "300 K": 0.867, "400 K": 0.949, "500 K": 1.0, "600 K": 1.04}}, "dielectric_response": {"method": "Perturbation theory in r²SCAN+rVV10 by our DFT code, on a shifted 2×2×2 mesh, with the ions' part from the harmonic modes at Γ. One soft mode can dominate that part in a cell.", "known_error": "These weren't themselves checked against measurements. In 356 oxide cells both constants were a median 2% above those of a method in VASP, whose static constant erred by about 25% against measured oxides. That one was 1.6 to 1.8 times too high for five of nine films with much La or Zr, and only 0.4 to 0.6 of the four highest measured constants, those of Nb₂O₅, SrTa₂O₆, LaLuO₃ and a bismuth borate.", "electronic_dielectric_constant": 2.39, "static_dielectric_constant": 5.64, "mean_born_charges_e": {"Ca": 2.35, "O": -1.66, "Si": 3.17}}, "run_times": ["r²SCAN+rVV10 relaxation, perturbation theory with a field and Allen–Feldman sums in our DFT code (99 atoms): 404 s on 16 vCPUs (AMD EPYC)."]}